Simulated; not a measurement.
{"formula": "Ti3Ru2Sn3", "space_group": "P-62m", "property": "orbital make-up of the electronic states", "method": {"name": "r²SCAN, with Löwdin's projections of the states", "program": "our DFT code", "known_error": "In our tests on 61 crystals, our DFT code and VASP agreed within 0.05 eV on a centre and 1 point on a share nine times in ten, but another choice of orbitals often changes a share by 10 to 60% of itself, and typically moves a centre by 0.1 eV, or by 0.3 for an early metal's d and 0.7 for a metal's p."}, "notes": ["Our DFT code projects the states on free atoms' orbitals, made orthogonal by Löwdin's method, and our own script averages over energy, so counts and shares are approximate.", "A shell's centre is the mean energy of the middle 80% of its filled states, over all its element's atoms, and its marks are the means around their 10% and 90% points. Its count includes its share of the bonds, so a formally empty shell has one too.", "Energies are from the Fermi level, and states are counted down to −12 eV, or −17 for Ti 3d, Sn 5s and Sn 5p. A shell may have gaps between its marks, so its centre is a mean and needn't be a level. Weight in a distant band can pull a mark far out, and the centre too.", "Densities of states are of both spins, and are converged to about 5%, except beside narrow peaks and in dips. Those at the Fermi level are averaged over about 0.1 eV, so beside a steep edge they take in its tail.", "The rest of the states lies in shells that aren't named, such as most elements' outer s, or in no orbital, as between the atoms. Most metals' empty p shells aren't projected on, so their neighbours' counts and shares take in part of that weight.", "These states are calculated without spin–orbit coupling, which would split Sn 5p.", "The remaining notes are on the crystal's structure and ground state.", "r²SCAN puts grey tin, the reference for Sn, about 0.1 eV per atom too far below white tin, the metal (against the real difference in Mehl et al., arXiv:2010.07168). So a metal's formation energy can be about 0.1 eV too high for each Sn atom, as our fit to measured intermetallics also finds, with a wide scatter. That changes its energy above the hull only where elemental Sn is a competing phase."], "structure": {"cell": {"a": 7.291, "c": 3.082}, "sites": [["Ti", "3f", 0.4014, 0, 0], ["Ru", "2d", "1/3", "2/3", 0.5], ["Sn", "3g", 0.747, 0, 0.5]], "relaxed_in": "r²SCAN", "starting_structure": "a calculated one from the Alexandria database"}, "values": {"filled_shells": {"Ti 3d": {"electrons_per_atom": 2.9, "centre_eV": -2.18, "lower_mark_eV": -4.7, "upper_mark_eV": -0.5}, "Ru 4d": {"electrons_per_atom": 7.5, "centre_eV": -2.55, "lower_mark_eV": -4.2, "upper_mark_eV": -1.1}, "Sn 5s": {"electrons_per_atom": 1.4, "centre_eV": -8.19, "lower_mark_eV": -10.5, "upper_mark_eV": -3.2}, "Sn 5p": {"electrons_per_atom": 2.8, "centre_eV": -3.69, "lower_mark_eV": -7.3, "upper_mark_eV": -1.1}}, "states_at_the_fermi_level_per_eV_per_atom": 0.36, "mean_states_per_eV_per_atom_in_ranges_from_the_fermi_level": {"−1.5 to 0 eV": 0.63, "−0.3 to 0 eV": 0.38, "0 to 0.3 eV": 0.57, "0 to 1.5 eV": 1.1}, "shares_at_the_fermi_level_percent": {"Ti 3d": 50, "Ru 4d": 23, "Sn 5p": 15, "Sn 5s": 6, "the rest": 6}, "states_at_the_fermi_level_per_eV_per_atom_of_its_element": {"Ti 3d": 0.48, "Ru 4d": 0.33, "Sn 5s": 0.054, "Sn 5p": 0.14}}, "ground_state": {"method": "r²SCAN", "program": "our DFT code", "energy_above_hull_meV_per_atom": 99, "magnetic_order": "none"}, "notes_on_the_results": {"notes": ["Within 1.5 eV of the Fermi level the density of states, per eV and atom and averaged over about 0.1 eV, is highest (2.06) at +1.35 eV. Within 1.5 eV of the Fermi level it is lowest (0.32) at −0.35 eV."]}, "run_times": {"this_property": ["Our DFT code, r²SCAN single point with density of states (8 atoms, 432 k-points, 2,541-point k-mesh for the density of states): 1.9 min on 4 vCPUs (Intel Xeon)."]}}